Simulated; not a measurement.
{"formula": "ZnGa2O4", "space_group": "Fd-3m", "property": "relaxed structure and ground state", "method": {"name": "LAK", "program": "VASP 6.6.1", "in_general": "The crystal is relaxed with density functional theory in VASP, a plane-wave PAW code, using LAK, a meta-GGA functional, with spin. DFT starts from a learned potential's guess (PET-MAD or PET-OMat) where that lies near the starting structure, and from the starting structure too where the guess goes far. A few collinear magnetic orders are tried wherever a moment survives, and the relaxation keeps the starting symmetry unless such an order lowers it. All this is at 0 K, for perfectly ordered crystals, without zero-point energy, spin–orbit coupling, a Hubbard U or long-range dispersion forces. VASP gives the energies, forces and stresses, and our own optimiser moves the atoms and the cell, with the stress corrected for the finite cutoff."}, "structure": {"origin_choice": 2, "cell": {"a": 8.415}, "sites": [["Zn", "8a", 0.125, 0.125, 0.125], ["Ga", "16d", 0.5, 0.5, 0.5], ["O", "32e", 0.262, 0.262, 0.262]], "relaxed_in": "LAK", "starting_structure": "a calculated one from the Materials Project", "before_relaxation": {"space_group": "Fd-3m", "origin_choice": 2, "cell": {"a": 8.342}, "sites": [["Zn", "8a", 0.125, 0.125, 0.125], ["Ga", "16d", 0.5, 0.5, 0.5], ["O", "32e", 0.2615, 0.2615, 0.2615]]}}, "values": {"volume_Å3_per_atom": 10.64, "density_g_per_cm3": 5.99, "formation_energy_eV_per_atom": -2.07, "band_gap_eV": 3.25, "least_direct_gap_eV": 3.43, "magnetic_order": "none"}, "notes_on_the_results": {"notes": ["Relaxed ZnGa₂O₄: space group Fd-3m, 14 atoms in the primitive cell, 10.64 Å³ per atom, 5.99 g/cm³", "Neighbours: Zn has 4 O at 2.00 Å [ZnO₄ tetrahedron]. Ga has 6 O at 2.01 Å [GaO₆ octahedron, angles 84 to 96°]. O has 1 Zn at 2.00 Å and 3 Ga at 2.01 Å. The shortest Ga–Ga distance is 2.97 Å, Zn–Ga 3.49 Å and Zn–Zn 3.64 Å.", "Formation energy: −2.070 eV per atom, from hcp Zn (space group P6_3/mmc), α-Ga (space group Cmce) and O₂ molecules.", "Magnetism: no moments survive from a start with parallel spins.", "Band gap (LAK): 3.25 eV, indirect, from a point near k = (0.56, 0.56, 0) to Γ. The least direct gap is 3.43 eV, at Γ. Here k is in the reciprocal axes of the conventional cell."]}, "run_times": {"this_calculation": ["VASP, LAK single point, 2 runs (14 atoms): 2.8 min (5×5×5 k-mesh) and 3.9 min (3×3×3 k-mesh, spin-polarised, light settings) on 4 vCPUs (AMD EPYC).", "The learned potential PET-OMat, finite-difference Hessian to precondition DFT's relaxation (14 atoms): 9 s on 4 vCPUs (AMD EPYC).", "VASP, LAK relaxation (14 atoms, 3×3×3 k-mesh, 3 steps): 7.2 min on 4 vCPUs (AMD EPYC).", "VASP, LAK single point with band energies (14 atoms, 4×4×4 k-mesh, bands at 42 k-points): 8.5 min on 4 vCPUs (AMD EPYC).", "Together these used 90 vCPU-minutes."]}}